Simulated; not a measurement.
{"formula": "Ca8In2Ga", "space_group": "C2/m", "property": "orbital make-up of the electronic states", "method": {"name": "r²SCAN, with Löwdin's projections of the states", "program": "our DFT code", "known_error": "In our tests on 61 crystals, our DFT code and VASP agreed within 0.05 eV on a centre and 1 point on a share nine times in ten, but another choice of orbitals often changes a share by 10 to 60% of itself, and typically moves a centre by 0.1 eV, or by 0.3 for an early metal's d and 0.7 for a metal's p."}, "notes": ["Our DFT code projects the states on free atoms' orbitals, made orthogonal by Löwdin's method, and our own script averages over energy, so counts and shares are approximate.", "A shell's centre is the mean energy of the middle 80% of its filled states, over all its element's atoms, and its marks are the means around their 10% and 90% points. Its count includes its share of the bonds, so a formally empty shell has one too.", "Energies are from the Fermi level, and states are counted down to −17 eV. A shell may have gaps between its marks, so its centre is a mean and needn't be a level. Weight in a distant band can pull a mark far out, and the centre too.", "Densities of states are of both spins, and are converged to about 5%, except beside narrow peaks and in dips. Those at the Fermi level are averaged over about 0.1 eV, so beside a steep edge they take in its tail.", "The rest of the states lies in shells that aren't named, such as most elements' outer s, or in no orbital, as between the atoms. Most metals' empty p shells aren't projected on, so their neighbours' counts and shares take in part of that weight.", "The empty d shell of Ca is projected on for the shares, and not for the counts.", "The d shell of Ca is wide enough to take in part of the neighbours' states, so its weight at the Fermi level can be too high.", "These states are calculated without spin–orbit coupling, which would split In 5p."], "caution": "The crystal's structure or ground state is in some doubt; see the notes after the results.", "values": {"filled_shells": {"In 5s": {"electrons_per_atom": 1.6, "centre_eV": -5.33, "lower_mark_eV": -5.9, "upper_mark_eV": -3.2}, "In 5p": {"electrons_per_atom": 4.0, "centre_eV": -1.2, "lower_mark_eV": -2.5, "upper_mark_eV": -0.5}, "Ga 4s": {"electrons_per_atom": 1.6, "centre_eV": -5.87, "lower_mark_eV": -6.3, "upper_mark_eV": -3.7}, "Ga 4p": {"electrons_per_atom": 3.8, "centre_eV": -1.19, "lower_mark_eV": -2.4, "upper_mark_eV": -0.5}}, "states_at_the_fermi_level_per_eV_per_atom": 0.27, "mean_states_per_eV_per_atom_in_ranges_from_the_fermi_level": {"−1.5 to 0 eV": 0.7, "−0.3 to 0 eV": 0.22, "0 to 0.3 eV": 0.37, "0 to 1.5 eV": 0.82}, "shares_at_the_fermi_level_percent": {"Ca 3d": 65, "In 5p": 8, "Ga 4p": 5, "the rest": 22}, "states_at_the_fermi_level_per_eV_per_atom_of_its_element": {"Ca 3d": 0.24, "In 5s": 0.005, "In 5p": 0.12, "Ga 4s": 0.006, "Ga 4p": 0.14}}, "structure": {"cell": {"a": 18.834, "b": 5.45, "c": 7.46, "beta": 110.54}, "sites": [["Ca", "4i", 0.0974, 0, 0.4345], ["Ca", "4i", 0.1602, 0, 0.9511], ["Ca", "4i", 0.2968, 0, 0.7067], ["Ca", "4i", 0.4774, 0, 0.2119], ["In", "4i", 0.322, 0, 0.3048], ["Ga", "2a", 0, 0, 0]], "relaxed_in": "r²SCAN", "starting_structure": "a calculated one from the Alexandria database"}, "ground_state": {"method": "r²SCAN", "program": "our DFT code", "energy_above_hull_meV_per_atom": 3, "magnetic_order": "ferromagnetic", "kind_of_order_is_decided_in_this_method": false}, "notes_on_the_results": {"notes": ["Within 1.5 eV of the Fermi level the density of states, per eV and atom and averaged over about 0.1 eV, is highest (1.46) at −0.60 eV. It stays above half of that from −1.03 to −0.43 eV. Within 1.5 eV of the Fermi level it is lowest (0.21) at −0.25 eV.", "The remaining notes are on the crystal's structure and ground state.", "The magnetic order is undecided, since no order with opposed spins was tried. DFT often gives a metal weak moments that the real one lacks, so this one's may not be real."]}, "run_times": {"this_property": ["Our DFT code, r²SCAN single point with density of states, 4 runs (11 atoms, 245 k-points, 1,690-point k-mesh for the density of states, spin-polarised): 3.2 to 4.1 min each on 16 vCPUs (AMD EPYC), summing to 15 min.", "Of these, the runs added for the analysis of the shells (methods run: r²SCAN) used 2.0 vCPU-hours.", "Of these, the runs added for the analysis of the Fermi level (methods run: r²SCAN) used 2.0 vCPU-hours.", "A calculation may also rest on runs that weren't added for it."]}}